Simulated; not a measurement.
{"formula": "NdCo2Si2", "space_group": "I4/mmm", "property": "optical response and colour of a metal", "method": {"name": "r²SCAN", "program": "our DFT code", "known_error": "In our tests on 21 metals, its reflectance near 633 nm missed the measured one by 4 percentage points in the median, but by 19 to 28 in copper, TiN and AuAl₂, and in an earlier test by 38 in VN."}, "notes": ["The spectrum is that of independent particles, without local fields or spin–orbit coupling. The free electrons' damping isn't calculated, but taken as 0.1 eV. The transitions between bands are smeared by 0.1 eV, and their lifetimes, which would smooth peaks and dips, are left out.", "A reflectance is a flat surface's at normal incidence, and the colour is that of its mirror reflection in daylight. They and ε are means over polarisations. The film is free-standing and has that mean ε, and the sunlight is AM1.5G. The sphere is far smaller than the wavelength, and a value for a range is a mean over photon energy. The dip is the lowest clear local minimum from 390 to 750 nm, and its place is only rough.", "The 4f electrons of Nd are held in the core, so every transition from or to them is missing.", "The lowest plasmon is taken as the first energy at which ε₁ rises through zero with an ε₂ under 2, or under 5 if that zero is sharp. The strongest peak of energy loss can lie far higher. Over 8 eV ε₁ often grazes zero, so the plasmon can be many eV wide, and another zero could have counted. Its energy hasn't been tested against measurement.", "The remaining notes are on the crystal's structure and ground state.", "Nd is calculated as trivalent, with its 4f electrons held in the core, so their moment and levels are left out. Its PAW file is pslibrary's, regenerated with an added f projector that was set by agreement with VASP.", "r²SCAN puts the magnetic metals Cr, Fe and Co too low in energy beside many of their compounds, so one that has been made can seem unstable, most of all where that element is among its competing phases."], "structure": {"cell": {"a": 3.91, "c": 10.004}, "sites": [["Nd", "2a", 0, 0, 0], ["Co", "4d", 0, 0.5, 0.25], ["Si", "4e", 0, 0, 0.3651]], "relaxed_in": "r²SCAN", "starting_structure": "a measured one from the Crystallography Open Database"}, "values": {"unscreened_plasma_energy_of_free_electrons_eV": 4.09, "least_unscreened_plasma_energy_over_polarisations_eV": 3.38, "polarisation_of_plasmon_and_onset": "along c", "lowest_plasmon_eV": 16.45, "interband_onset_eV": null, "reflectance_percent": {"450 nm": 37, "550 nm": 41, "633 nm": 42, "650 nm": 45}, "permittivity_at_633_nm": {"ε1": -0.17, "ε2": 13}, "dip_in_reflectance": {"wavelength_nm": 440, "reflectance_percent": 37}, "interband_ε2": {"0.5 eV": 47, "0.75 eV": 35, "1 eV": 25, "1.25 eV": 17, "1.5 eV": 15, "2 eV": 12, "3 eV": 11, "5 eV": 7.8}, "plasmonic_quality_−ε1/ε2_at_633_nm": 0.01, "colour_CIELAB": {"L*": 70, "a*": -2, "b*": 4, "C*": 4}, "sunlight_absorbed_by_an_opaque_piece_percent": 48, "daylight_through_a_10_nm_film_percent": 37, "width_of_hyperbolic_range_eV": 0.0, "absorption_of_a_small_sphere_in_water_um2_per_um3": {"400 to 700 nm": 16, "700 to 1350 nm": 8.1}, "mean_interband_ε2_from_800_to_2500_nm": 26}, "ground_state": {"method": "r²SCAN", "program": "our DFT code", "energy_above_hull_meV_per_atom": 5, "magnetic_order_without_4f_moments": "none"}, "notes_on_the_results": {"notes": ["The free electrons' plasma energy is 4.09 eV (3.4 across c and 5.2 along c). The plasmon is given for light polarised along c, where the crystal conducts best. That polarisation's ε₁ first rises through zero at 1.86 eV, but with an ε₂ of 5.5 that is too damped to count as a plasmon. The lowest zero that is sharp, or has little loss, is the plasmon at 16.45 eV.", "Up to 8 eV, the mean ε₂ of the transitions between bands has local peaks of 47 at 0.5 eV, 14 at 3.2 eV and 9.9 at 5.5 eV. For light polarised along c, the ε₂ of the transitions between bands is already over 1 at 0.3 eV, the lowest energy that is looked at, so no onset is given. A clear window, in which it stays under 1 just above the plasmon, is looked for only where the plasmon lies under 5 eV.", "At 633 nm, by axis, ε is −1.1 + 17i across c and 1.7 + 4.4i along c. Depending on the polarisation, it reflects 52% across c and 23% along c, a contrast of 29 points.", "Between 0.5 and 5 eV, a small sphere of it in water absorbs with its most prominent peak at 1.88 eV, where its cross-section for each volume is 16 μm² per μm³ and ε is 0.20 + 5.3i for the polarisation that absorbs most. By 5 eV that cross-section has risen further, to 38. The sphere's plasmon needs ε₁ near −3.5 and a small ε₂.", "From 1.16 eV to 1.75 eV, ε₁ is negative for one polarisation and positive for another, and that is the widest of several such stretches. But to count as hyperbolic it has to be larger in size than ε₂ in both, and no such range is 0.05 eV wide. Within that stretch it comes nearest at 1.52 eV, where ε is 5.8 + 21i across c and −4.4 + 7.1i along c.", "The remaining notes are on the crystal's structure and ground state.", "The crystal lies 5 meV per atom above another structure of this formula, one from the Materials Project in space group I4/mmm, which starts out like this one and relaxes to a lower minimum."]}, "run_times": {"this_property": ["Our DFT code, r²SCAN single point with independent-particle optics (5 atoms, 864 k-points, 39 empty bands): 3.2 min on 4 vCPUs (AMD EPYC)."]}}